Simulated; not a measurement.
{"formula": "BaZrS3", "space_group": "Pnma", "property": "Seebeck coefficient against doping and temperature", "of": {"carriers": "electrons"}, "method": {"name": "Boltzmann equation at a constant relaxation time, on r²SCAN's bands with spin–orbit coupling and without rVV10", "program": "The DFT code and BoltzTraP2 26.3.1", "known_error": "In our only tests with gaps over 1 eV in r²SCAN, on three oxides and TiCoSb, whose gaps reach 2.2 eV, it fell short of all 14 measured coefficients, typically by a third. Our checks add no k-points between the lines that a note describes, so a value can occasionally be off by several times what they show, above all where many bands cross near an edge, as in a supercell."}, "notes": ["Each mass is that of one parabolic band with as many electrons and the same conductivity or Seebeck coefficient.", "The values without an axis are for grains of all orientations side by side.", "While one sign of carrier conducts, the coefficient depends on how the relaxation time changes with energy, and not on its length. The second set of values has scattering in proportion to the density of states, which in doped crystals missed measurements by more, nearly always falling short, and sometimes had the wrong sign.", "The highest power factor is sought among the dopings of 10¹⁷ to 10²¹ per cm³ that give the coefficient the carriers' own sign, and leave the Fermi level within 0.5 eV of the gap.", "Doping only moves the Fermi level in the static crystal's bands, which is crude at 10²¹ per cm³. Phonon drag and polarons are left out, and whether the crystal can be so doped or so heated isn't calculated.", "The remaining notes are on the crystal's structure and ground state.", "The gap in r²SCAN+rVV10 is typically 20 to 30% too narrow, by our tests."], "structure": {"cell": {"a": 7.098, "b": 9.993, "c": 7.011}, "sites": [["Ba", "4c", 0.0467, 0.25, 0.4902], ["Zr", "4a", 0, 0, 0], ["S", "4c", 0.4951, 0.25, 0.5633], ["S", "8d", 0.2105, 0.533, 0.7105]], "relaxed_in": "r²SCAN+rVV10", "starting_structure": "a calculated one from the Materials Project"}, "values": {"net_doping_per_cm3": [1e+18, 1e+19, 1e+20, 1e+21], "seebeck_coefficient_microvolt_per_K": {"300 K": [-488, -308, -167, -44], "600 K": [-632, -435, -248, -83], "900 K": [-684, -489, -294, -113]}, "seebeck_coefficient_with_scattering_by_density_of_states_microvolt_per_K": {"300 K": [-336, -155, -70, -34], "600 K": [-500, -308, -155, -63], "900 K": [-594, -399, -221, -88]}, "seebeck_coefficient_by_axis_microvolt_per_K": {"a": {"300 K": [-492, -314, -179, -48], "600 K": [-647, -450, -262, -90], "900 K": [-697, -502, -306, -120]}, "b": {"300 K": [-482, -300, -156, -37], "600 K": [-616, -419, -232, -73], "900 K": [-668, -473, -278, -103]}, "c": {"300 K": [-499, -320, -178, -47], "600 K": [-645, -448, -259, -87], "900 K": [-694, -499, -303, -118]}}, "conductivity_over_relaxation_time_1e18_per_ohm_m_s": {"300 K": [0.069, 0.68, 6.6, 59], "600 K": [0.064, 0.64, 6.3, 58], "900 K": [0.062, 0.61, 6.0, 56]}, "conductivity_over_relaxation_time_by_axis_1e18_per_ohm_m_s": {"a": {"300 K": [0.053, 0.52, 5.2, 58], "600 K": [0.054, 0.54, 5.5, 56], "900 K": [0.055, 0.55, 5.5, 55]}, "b": {"300 K": [0.11, 1.0, 9.7, 69], "600 K": [0.09, 0.89, 8.6, 66], "900 K": [0.079, 0.79, 7.7, 63]}, "c": {"300 K": [0.048, 0.47, 4.9, 52], "600 K": [0.05, 0.5, 5.0, 50], "900 K": [0.05, 0.5, 5.0, 49]}}, "undoped_seebeck_coefficient_microvolt_per_K": {"600 K": -814, "900 K": -601}, "undoped_seebeck_coefficient_with_scattering_by_density_of_states_microvolt_per_K": {"600 K": -1038, "900 K": -742}, "undoped_seebeck_coefficient_by_axis_microvolt_per_K": {"a": {"600 K": -782, "900 K": -600}, "b": {"600 K": -862, "900 K": -616}, "c": {"600 K": -765, "900 K": -581}}, "undoped_conductivity_over_relaxation_time_1e18_per_ohm_m_s": {"600 K": 3.7e-05, "900 K": 0.0058}, "undoped_conductivity_over_relaxation_time_by_axis_1e18_per_ohm_m_s": {"a": {"600 K": 3.2e-05, "900 K": 0.0053}, "b": {"600 K": 5e-05, "900 K": 0.0074}, "c": {"600 K": 2.9e-05, "900 K": 0.0048}}, "undoped_carriers_of_each_sign_per_cm3": {"600 K": 470000000000000.0, "900 K": 8e+16}, "fermi_level_above_the_conduction_band_bottom_eV": {"300 K": [-0.06, 0.01, 0.09, 0.27], "600 K": [-0.21, -0.09, 0.04, 0.26], "900 K": [-0.38, -0.2, -0.02, 0.24]}, "conductivity_mass_in_electron_masses": {"300 K": [0.41, 0.42, 0.43, 0.48], "600 K": [0.44, 0.44, 0.44, 0.49], "900 K": [0.46, 0.46, 0.47, 0.51]}, "seebeck_mass_in_electron_masses": {"300 K": [0.96, 1.1, 1.5, 1.5], "600 K": [1.5, 1.5, 1.5, 1.4], "900 K": [1.5, 1.5, 1.5, 1.4]}, "highest_power_factor_over_relaxation_time_1e10_W_per_m_K2_s": {"300 K": 21, "600 K": 51, "900 K": 79}, "doping_at_that_power_factor_per_cm3": {"300 K": 2e+20, "600 K": 4e+20, "900 K": 5e+20}, "seebeck_coefficient_at_that_power_factor_microvolt_per_K": {"300 K": -118, "600 K": -150, "900 K": -161}, "gap_of_these_bands_eV": 1.3}, "ground_state": {"method": "r²SCAN+rVV10", "program": "dft", "energy_above_hull_meV_per_atom": 0, "magnetic_order": "none"}, "notes_on_the_results": {"notes": ["The bands have a gap of 1.30 eV, against a gap of 1.34 eV without spin–orbit coupling.", "Within 0.3 eV of their bottom, the conduction bands have minima at Γ (one valley), at Γ (one valley, 0.07 eV higher), at the zone-boundary point k = (0.5, 0, 0.5) (one valley, 0.12 eV higher), at Γ (one valley, 0.16 eV higher) and further off at other points. Here k is in the reciprocal axes of the conventional cell. Valleys with a barrier of under 15 meV between them count as one. Where two bands cross, the interpolation can make the crossing look like a valley.", "The sums count the calculated bands' states within 1.2 eV of the band edges, with BoltzTraP2's limit on the Fermi function's argument (fd._FD_XMAX) set to 60. For the second set, our script finds the mean squared velocity at each energy in bins of 0.005 meV, on up to eight randomly shifted k-meshes.", "BoltzTraP2 interpolated the bands from 609 k-points that symmetry leaves distinct, and misses further points near the edges by about 2 meV. The crystal's lattice planes lie up to 10.0 Å apart, so each k-point near a band edge was put on a line of 12 across the zone, at right angles to those planes. As a check, the sums were repeated with lines of half as many, and with a Fourier series that is smoother from one line to the next, each time with other random shifts. That changes the given tables of Seebeck coefficients and conductivities by 4% or less, with a coefficient's size taken as at least 86 μV/K and at most 500.", "The undoped values hang on the gap, and the coefficient above all on the assumption that electrons and holes have the same relaxation time. At 600 and 900 K they hold only for a perfect crystal, since a real one's defects can outnumber so few carriers. At 300 K so few carriers cross the gap that they aren't given."]}, "run_times": {"this_property": ["r²SCAN single point, 2 runs (20 atoms): 14 s (24 k-points) and 29 s (90 k-points) on 4 vCPUs (Intel Xeon 6975P-C).", "r²SCAN single point with band energies, 3 runs (20 atoms, 24 k-points): from 25 s (bands at 10 k-points) to 36 s (bands at 57 k-points) on 4 vCPUs, summing to 96 s.", "r²SCAN+SOC single point with band energies, 5 runs (20 atoms, 24 k-points): from 35 s (bands at 24 k-points) to 4.2 min (bands at 183 k-points) on 16 vCPUs, summing to 10 min.", "BoltzTraP2, band interpolation and Boltzmann transport, 3 runs (20 atoms, 20 bands): from 13 s (548 irreducible k-points) to 15 s (609 irreducible k-points) on 4 vCPUs (AMD EPYC), summing to 42 s.", "BoltzTraP2, band interpolation and search for valleys (20 atoms, 20 bands, 248 irreducible k-points): 4 s on 4 vCPUs (AMD EPYC).", "Together these used 2.9 vCPU-hours."]}}